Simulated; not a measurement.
{"formula": "Cu2TaSe4", "space_group": "P-42m", "property": "magnetic moments under pressure", "method": {"name": "r²SCAN+rVV10, from cells of slightly less and more volume with the shape and atoms relaxed, at 0 K", "program": "dft", "known_error": "In our tests of r²SCAN on three strongly magnetic metals, the net moment's fall with pressure was within 12% of the measured one in two of them, but three times too small in YFe₂, and in 29 crystals whose d ln m/d ln V was 1 or more, another meta-GGA found no magnetic order in half, and typically differed by a factor of two in the rest."}, "notes": ["Its molecules, chains or layers are only weakly bound to one another, so the modulus, and any slope per GPa, is rough.", "The values leave out spin–orbit coupling."], "caution": "The crystal's structure or ground state is in some doubt; see the notes after the results.", "values": {"log_moment_slope_with_log_volume": 4.18, "hydrostatic_bulk_modulus_GPa": 20.8}, "structure": {"cell": {"a": 5.703, "c": 5.178}, "sites": [["Cu", "2e", 0.5, 0, 0], ["Ta", "1a", 0, 0, 0], ["Se", "4n", 0.2513, 0.2513, 0.2553]], "relaxed_in": "r²SCAN+rVV10", "starting_structure": "a calculated one from the Alexandria database"}, "ground_state": {"method": "r²SCAN+rVV10", "program": "dft", "energy_above_hull_meV_per_atom": 89, "magnetic_order": "ferromagnetic", "kind_of_order_is_decided_in_this_method": false}, "notes_on_the_results": {"notes": ["With 2% less and more volume (steps of 0.02 in ln V), and the shape and atoms relaxed, in the same magnetic order, the pressure changes by +0.45 and −0.38 GPa, which is a bulk modulus of 20.8 GPa. Each 1% of volume changes a by 0.10% and c by 0.80%.", "The integral of the spin density's size, which is 0.11 μB per atom, changes by −7.59% when squeezed and by +9.14% when stretched, so d ln m/d ln V is 4.18. The net moment changes by −0.048 and +0.057 μB per formula unit.", "The remaining notes are on the crystal's structure and ground state.", "The magnetic order is undecided, since the lowest states are too close to rank with confidence. DFT often gives a metal weak moments that the real one lacks, so this one's may not be real."]}, "run_times": {"this_property": ["r²SCAN+rVV10 relaxation in a fixed cell, 5 runs (7 atoms, 504 k-points, spin-polarised): from 17 s (3 steps) to 77 s (4 steps) on 16 vCPUs, summing to 2.9 min."]}}